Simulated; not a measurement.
{"formula": "La2Rh3AuGa4", "space_group": "P-4m2", "property": "relaxed structure and formation energy", "method": {"name": "r²SCAN", "program": "dft", "known_error": "On alloys and other crystals with few anions or none in our tests, it missed measured formation enthalpies by 0.05 eV per atom and volumes by 1.5% on average. Its competing phases and elements may have used any of our builds. Put on one zero, their energies agreed within 0.13 meV per atom in nine of ten, but about one magnetic run in fifty ended in another state."}, "notes": ["A learned potential took the relaxation's first steps, and DFT finished it. No distortion of lower symmetry was looked for, except any that an order of spins or orbitals brings, so the crystal may be unstable against one.", "The values with spin–orbit coupling rest on a further run, with no atom moved. All the others leave it out.", "The hull is built from a list of measured and predicted phases of these elements, in the same method. Most of those were relaxed by a learned potential and then loosely by DFT, which in a few left the potential's cell as it was.", "In our tests the cohesive energies of 22 transition metals missed by 0.4 eV per atom on average, and a compound carries its elements' errors in proportion.", "The states at the Fermi level are averaged over about 0.1 eV.", "A label such as Rh1 counts that element's sites, in the structure's order.", "The formation energy is relative to double hcp La, fcc Rh, fcc Au and α-Ga.", "Our list of phases has no other structure of this formula, so none was compared."], "caution": "Some of these results are doubtful; see the notes after them.", "structure": {"cell": {"a": 4.315, "c": 10.351}, "sites": [["La", "2g", 0, 0.5, 0.2526], ["Rh", "1a", 0, 0, 0], ["Rh", "2g", 0, 0.5, 0.6257], ["Au", "1b", 0.5, 0.5, 0], ["Ga", "1c", 0.5, 0.5, 0.5], ["Ga", "1d", 0, 0, 0.5], ["Ga", "2g", 0, 0.5, 0.8669]], "relaxed_in": "r²SCAN", "before_relaxation": {"source": "a calculated one from the Alexandria database", "space_group": "P-4m2", "cell": {"a": 4.37, "c": 10.317}, "sites": [["La", "2g", 0, 0.5, 0.2508], ["Rh", "1a", 0, 0, 0], ["Rh", "2g", 0, 0.5, 0.6248], ["Au", "1b", 0.5, 0.5, 0], ["Ga", "1c", 0.5, 0.5, 0.5], ["Ga", "1d", 0, 0, 0.5], ["Ga", "2g", 0, 0.5, 0.8664]]}}, "values": {"formation_energy_eV_per_atom": -0.805, "energy_above_hull_meV_per_atom": 62, "cohesive_energy_eV_per_atom": 4.7, "band_gap_eV": 0.0, "states_at_fermi_level_per_eV_per_atom": 0.81, "unenhanced_sommerfeld_coefficient_mJ_per_K2_per_mol_of_atoms": 1.91, "density_g_per_cm3": 9.15, "volume_Å3_per_atom": 19.28, "magnetic_order": "none", "formation_energy_with_spin_orbit_eV_per_atom": -0.811, "band_gap_with_spin_orbit_eV": 0.0, "states_at_fermi_level_with_spin_orbit_per_eV_per_atom": 0.81, "dimensions_of_bonding": 3, "is_polar": false, "nearest_neighbours_Å": {"Rh–Ga": 2.5, "Au–Ga": 2.56, "La–Ga": 3.29}, "neighbours": {"La": "8 Ga (4 at 3.29 and 4 at 3.35 Å), 6 Rh (4 at 3.30 and 2 at 3.39 Å) and 2 Au at 3.39 Å", "Rh1": "4 Ga at 2.56 Å, 4 Au at 3.05 Å and 4 La at 3.39 Å [distorted cuboctahedron]", "Rh2": "5 Ga (1 at 2.50 and 4 at 2.52 Å) and 4 La at 3.30 Å", "Au": "4 Ga at 2.56 Å, 4 Rh at 3.05 Å and 4 La at 3.39 Å [distorted cuboctahedron]", "Ga1 and Ga2": "4 Rh at 2.52 Å, 4 Ga at 3.05 Å and 4 La at 3.35 Å", "Ga3": "3 Rh (1 at 2.50 and 2 at 2.56 Å), 2 Au at 2.56 Å and 4 La at 3.29 Å"}, "lowest_mixture_of_other_formulas": [{"formula": "LaRh2Ga2", "space_group": "I4/mmm", "share_of_atoms": 0.5, "formation_energy_eV_per_atom": -0.9, "structure_is_from": "OQMD"}, {"formula": "LaAuGa", "space_group": "Imm2", "share_of_atoms": 0.3, "formation_energy_eV_per_atom": -0.905, "structure_is_from": "Alexandria"}, {"formula": "RhGa", "space_group": "Pm-3m", "share_of_atoms": 0.2, "formation_energy_eV_per_atom": -0.727, "structure_is_from": "the Materials Project"}], "energy_above_that_mixture_meV_per_atom": 62}, "notes_on_the_results": {"notes": ["In a separate calculation of its elastic constants at 0 K, a strain lowered the structure's energy, so it came out mechanically unstable. These values are for it undistorted.", "No lower state came from starting with parallel or opposed spins. The first, coarse run had moments, which died in the relaxation."]}, "run_times": {"relaxation_and_ground_state": ["The learned potential PET-MAD, first guess at the structure, which DFT may not use (10 atoms): 18 s on 4 vCPUs (Intel Xeon).", "r²SCAN single point, 9 runs (10 atoms): from 11 s (192 k-points, light settings) to 33 s (432 k-points) on 4 vCPUs (AMD EPYC), summing to 3.1 min.", "r²SCAN single point, 3 runs (20 atoms, spin-polarised, light settings): from 18 s (100 k-points) to 35 s (98 k-points) on 16 vCPUs (AMD EPYC), summing to 81 s.", "r²SCAN relaxation, 2 runs (10 atoms, 196 k-points, spin-polarised, 5 steps): 29 s each on 16 vCPUs (AMD EPYC).", "r²SCAN single point with band energies (10 atoms, 256 k-points, bands at 115 k-points): 10 s on 16 vCPUs (AMD EPYC).", "r²SCAN single point with density of states (10 atoms, 147 k-points, 1,176-point k-mesh for the density of states): 12 s on 16 vCPUs (AMD EPYC).", "r²SCAN+SOC single point with density of states (10 atoms, 147 k-points, 1,176-point k-mesh for the density of states): 42 s on 16 vCPUs (AMD EPYC).", "Together these used 68 vCPU-minutes."]}}